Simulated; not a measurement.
{"formula": "LaTa4O12", "space_group": "Im-3m", "property": "Bader charges", "method": {"name": "r²SCAN, with Bader's analysis of the density", "program": "our DFT code", "known_error": "In our tests on over 100 crystals, our DFT code's and VASP's mean charges of an element differed by 0.01 e in the median, and by about 0.3 e at most, in perchlorates, where our DFT code's match a calculation with all the electrons."}, "notes": ["A Bader charge is not an oxidation state: in a salt it's usually smaller, and in an alloy it also counts how the atoms share the space.", "Our own script averages the atoms' charges, and gives any maximum of the density on a bond between two like atoms of a non-metal or metalloid to those atoms.", "Electrons between the atoms, as in an electride, count as an atom's unless the density has a maximum there.", "The values leave out spin–orbit coupling.", "The remaining notes are on the crystal's structure and ground state.", "Without a U, r²SCAN can turn an insulating oxide or halide with moments into a metal.", "r²SCAN can give a metal moments that are too large, or that the real one lacks, and can choose the wrong order."], "caution": "The crystal's structure or ground state is in some doubt; see the notes after the results.", "structure": {"cell": {"a": 7.881}, "sites": [["La", "2a", 0, 0, 0], ["Ta", "8c", 0.25, 0.25, 0.25], ["O", "24h", 0, 0.2403, 0.2403]], "relaxed_in": "r²SCAN", "starting_structure": "a calculated one from the Alexandria database"}, "values": {"mean_charges_e": {"La": 2.2, "Ta": 3.09, "O": -1.21}, "mean_basin_volumes_Å3": {"La": 16.9, "Ta": 9.0, "O": 15.2}}, "ground_state": {"method": "r²SCAN", "program": "our DFT code", "energy_above_hull_meV_per_atom": 104, "magnetic_order": "ferromagnetic", "kind_of_order_is_decided_in_this_method": false}, "notes_on_the_results": {"notes": ["The basins leave out 4% of the cell, where the density is under 0.001 electrons per bohr³.", "The remaining notes are on the crystal's structure and ground state.", "The magnetic order is undecided, since the lowest states are too close to rank with confidence."]}, "run_times": {"this_property": ["Our DFT code, r²SCAN single point with Bader charges (17 atoms, 10×10×10 k-mesh, spin-polarised): 35 s on 16 vCPUs (AMD EPYC)."]}}